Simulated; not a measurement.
{"formula": "Ca2PdZn16", "space_group": "R3m", "property": "optical response and colour of a metal", "method": {"name": "r²SCAN", "program": "dft", "known_error": "In our tests on 21 metals, its reflectance near 633 nm missed the measured one by 4 percentage points in the median, but by 19 to 28 in copper, TiN and AuAl₂, and in an earlier test by 38 in VN."}, "notes": ["The spectrum is that of independent particles, without local fields or spin–orbit coupling. The free electrons' damping isn't calculated, but taken as 0.1 eV. The transitions between bands are smeared by 0.1 eV, and their lifetimes, which would smooth peaks and dips, are left out.", "A reflectance is a flat surface's at normal incidence, and the colour is that of its mirror reflection in daylight. They and ε are means over polarisations. The film is free-standing and has that mean ε, and the sunlight is AM1.5G. The sphere is far smaller than the wavelength, and a value for a range is a mean over photon energy.", "The lowest plasmon is taken as the first energy at which ε₁ rises through zero with an ε₂ under 2, or under 5 if that zero is sharp. The strongest peak of energy loss can lie far higher. Over 8 eV ε₁ often grazes zero, so the plasmon can be many eV wide, and another zero could have counted. Its energy hasn't been tested against measurement."], "values": {"unscreened_plasma_energy_of_free_electrons_eV": 4.47, "least_unscreened_plasma_energy_over_polarisations_eV": 4.19, "polarisation_of_plasmon_and_onset": "along c", "lowest_plasmon_eV": 11.74, "interband_onset_eV": null, "reflectance_percent": {"450 nm": 67, "550 nm": 66, "633 nm": 69, "650 nm": 70}, "permittivity_at_633_nm": {"ε1": -14, "ε2": 20}, "interband_ε2": {"0.5 eV": 153, "0.75 eV": 81, "1 eV": 55, "1.25 eV": 35, "1.5 eV": 28, "2 eV": 20, "3 eV": 12, "5 eV": 4.8}, "plasmonic_quality_−ε1/ε2_at_633_nm": 0.67, "colour_CIELAB": {"L*": 85, "a*": 1, "b*": 0, "C*": 1}, "sunlight_absorbed_by_an_opaque_piece_percent": 26, "daylight_through_a_10_nm_film_percent": 20, "width_of_hyperbolic_range_eV": 0.0, "absorption_of_a_small_sphere_in_water_um2_per_um3": {"400 to 700 nm": 13, "700 to 1350 nm": 3.0}, "mean_interband_ε2_from_800_to_2500_nm": 63}, "structure": {"cell": {"a": 8.947, "c": 12.966}, "sites": [["Ca", "3a", 0, 0, 0], ["Ca", "3a", 0, 0, 0.322], ["Pd", "3a", 0, 0, 0.5612], ["Zn", "3a", 0, 0, 0.762], ["Zn", "9b", 0.1653, 0.8347, 0.1456], ["Zn", "9b", 0.1654, 0.8346, 0.4913], ["Zn", "9b", 0.1698, 0.8302, 0.839], ["Zn", "18c", -0.0001, 0.2922, 0.6577]], "relaxed_in": "r²SCAN", "starting_structure": "a guess, made by putting other elements into another crystal's structure, and relaxing or resizing it with learned potentials"}, "ground_state": {"method": "r²SCAN", "program": "dft", "energy_above_hull_meV_per_atom": 9, "magnetic_order": "none"}, "notes_on_the_results": {"notes": ["The free electrons' plasma energy is 4.47 eV (4.2 across c and 5.0 along c). The plasmon is given for light polarised along c, where the crystal conducts best. With the transitions between bands, the lowest plasmon lies at 11.74 eV, where that polarisation's ε₁ rises through zero and ε₂, with the free electrons' part, is 0.80.", "For light polarised along c, the ε₂ of the transitions between bands is already over 1 at 0.3 eV, the lowest energy that is looked at, so no onset is given. A clear window, in which it stays under 1 just above the plasmon, is looked for only where the plasmon lies under 5 eV.", "The absorption of a small sphere of it in water has no strong, clear peak between 0.5 and 5 eV, but rises to 103 μm² per μm³ by 5 eV. The sphere's plasmon needs ε₁ near −3.5 and a small ε₂."]}, "run_times": {"this_property": ["r²SCAN single point with independent-particle optics (19 atoms, 200 k-points, 222 bands, k·p interpolation between the k-points): 3.9 min on 4 vCPUs (AMD EPYC)."]}}